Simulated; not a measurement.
{"formula": "NiV2O6", "space_group": "P4_2/mnm", "property": "magnetic ground state among collinear orders", "method": {"name": "r²SCAN+U (U = 2.4 eV on Ni and 1 eV on V)", "program": "dft", "known_error": "On oxides and halides with a U in our tests, it told rightly whether a magnet has a net moment or is an antiferromagnet in 158 of 184, missed measured ordered moments by 0.3 μB on average, and gave an order to 10 of 11 that really have none. Its competing phases and elements may have used any of our builds. Put on one zero, their energies agreed within 0.13 meV per atom in nine of ten, but about one magnetic run in fifty ended in another state."}, "notes": ["The moments are spins alone, and a site's is that within a sphere whose radius is about 0.4 of its atom's shortest bond.", "In our tests on oxides of divalent Mn or Ni, the gap in r²SCAN with a U was mostly too narrow, by up to 1.8 eV."], "caution": "Some of these results are doubtful; see the notes after them.", "structure": {"cell": {"a": 4.558, "c": 8.483}, "sites": [["Ni", "2a", 0, 0, 0], ["V", "4e", 0, 0, 0.3286], ["O", "4f", 0.315, 0.315, 0], ["O", "8j", 0.2956, 0.2956, 0.3191]], "relaxed_in": "r²SCAN+U (U = 2.4 eV on Ni and 1 eV on V)", "starting_structure": "a calculated one from the Open Quantum Materials Database"}, "values": {"magnetic_order": "antiferromagnetic", "kind_of_order_is_decided_in_this_method": true, "net_moment_μB_per_formula_unit": 0.0, "site_moments_μB": {"Ni": [1.64, -1.64]}, "list_of_orders": [{"order": "the ground state's order (spins opposed in half of the Ni–Ni pairs at 4.56 Å and half at 5.33 Å)", "energy_meV_per_magnetic_atom": -3.4}, {"order": "parallel spins", "energy_meV_per_magnetic_atom": 0}, {"order": "spins opposed in none of the Ni–Ni pairs at 4.56 Å and half at 5.33 Å", "energy_meV_per_magnetic_atom": 1.1}, {"order": "spins opposed in all of the Ni–Ni pairs at 4.56 Å and half at 5.33 Å", "energy_meV_per_magnetic_atom": 2.0}]}, "ground_state": {"method": "r²SCAN+U", "program": "dft", "energy_above_hull_meV_per_atom": 95}, "notes_on_the_results": {"notes": ["By their coarse meshes of k-points, the list's energies can be several meV off.", "Another structure of this formula, a measured one (COD 2002496) in space group P-1, lies 94 meV per atom below the crystal.", "Spins are opposed in half of the Ni–Ni pairs at 4.56 Å and in half at 5.33 Å. The spins form (100) layers 2.3 Å apart, two up and two down.", "This is the lowest state found from six collinear starts. The list's distances and energies, per Ni, are from rougher runs with fewer k-points, on the structure relaxed from parallel spins. With the full k-points, and relaxed only where that promised a gain, this state lies 3.2 meV per Ni below parallel spins. Relaxing this order promised next to no gain, so its structure is the one to which the parallel start relaxed. The list leaves out further states, from +2.6 up."]}}